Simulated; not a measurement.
{"formula": "MgGeN2", "space_group": "Cm", "property": "effective masses", "method": {"name": "r²SCAN without spin–orbit coupling or phonons, as the bare bands' conductivity masses, averaged over each edge's carriers at 300 K", "program": "The DFT code and BoltzTraP2 26.3.1", "known_error": "In our tests against HSE06 with spin–orbit coupling, r²SCAN's mean masses were 8% off for the electrons of 12 semiconductors and 13% off for the holes of nine, which were mostly too light."}, "notes": ["A carrier's mass is the harmonic mean over directions.", "The distance to the next band is the least at one k-point, among the states within 0.1 eV of the edge.", "Values are capped at 50 mₑ. A heavier mass is only rough, and the interpolation's noise can make it far too light.", "Coordinates of k are in the reciprocal axes of the conventional cell.", "The remaining notes are on the crystal's structure and ground state.", "The gap in r²SCAN is typically 20 to 30% too narrow, by our tests."], "values": {"electron_mass_mₑ": 0.24, "electron_masses_by_direction_mₑ": {"along b": 0.2, "at 16° from [101]": 0.26, "at 17° from [10−1]": 0.29}, "electron_density_of_states_mass_mₑ": 0.24, "effective_density_of_conduction_states_at_300_K_per_cm3": 3e+18, "conduction_bottom_at": "Γ", "distance_to_the_next_conduction_band_eV": 1.54, "hole_mass_mₑ": 1.4, "hole_masses_by_direction_mₑ": {"along b": 0.49, "at 2° from a": 14, "at 2° from the normal to the ab plane": "over 50"}, "hole_density_of_states_mass_mₑ": 6.4, "effective_density_of_valence_states_at_300_K_per_cm3": 4.1e+20, "valence_top_at": "zone-boundary point k = (1, 0, −0.5)", "distance_to_the_next_valence_band_eV": 0.67}, "structure": {"cell": {"a": 10.547, "b": 3.149, "c": 5.738, "beta": 98.56}, "sites": [["Mg", "2a", 0, 0, 0], ["Mg", "2a", 0.2491, 0, 0.7536], ["Ge", "2a", 0.4955, 0, 0.5144], ["Ge", "2a", 0.7463, 0, 0.2661], ["N", "2a", 0.2004, 0, 0.0944], ["N", "2a", 0.4428, 0, 0.7956], ["N", "2a", 0.6728, 0, 0.5405], ["N", "2a", 0.9296, 0, 0.3325]], "relaxed_in": "r²SCAN", "starting_structure": "a calculated one from the Alexandria database"}, "ground_state": {"method": "r²SCAN", "program": "dft", "energy_above_hull_meV_per_atom": 99, "magnetic_order": "none"}, "notes_on_the_results": {"notes": ["Holes, whose edge lies at the zone-boundary point k = (1, 0, −0.5): 0.49 mₑ along b, 13.9 at 2° from a and 100 at 2° from the normal to the ab plane, with a harmonic mean of 1.41. Their density-of-states mass, with all bands and valleys, is 6.41 mₑ. At the edge's own wavevector, the next band lies 0.82 eV lower. Among the states within 0.1 eV of the edge, that vertical distance falls to about 0.67 eV.", "The remaining notes are on the crystal's structure and ground state.", "The crystal lies 99 meV per atom above another structure of this formula, one from the Materials Project in space group Pna2_1."]}, "run_times": {"this_property": ["r²SCAN single point with band energies, 3 runs (8 atoms, 96 k-points): from 7 s (bands at 1 k-point) to 22 s (bands at 255 k-points) on 4 vCPUs (AMD EPYC), summing to 46 s.", "r²SCAN single point with band energies, 3 runs (8 atoms, 96 k-points): from 7 s to 8 s (both of those: bands at 320 k-points) on 16 vCPUs (AMD EPYC), summing to 23 s.", "BoltzTraP2, band interpolation and Boltzmann transport (8 atoms, 2 bands, 672 irreducible k-points): 11 s on 4 vCPUs (AMD EPYC).", "Together these used 9.9 vCPU-minutes."]}}